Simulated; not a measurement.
{"formula": "Rb2SnF6", "space_group": "P-3m1", "property": "spin–orbit splittings at the band edges", "method": {"name": "r²SCAN with spin–orbit coupling", "program": "dft", "known_error": "In our tests on 11 semiconductors with no atom heavier than tellurium, r²SCAN's split-off energies were typically 5% under the measured ones (in Carrier and Wei, arXiv:cond-mat/0403409), while its gaps are usually too narrow, and its spin splittings have had only one test against measurement (Sakano et al., arXiv:1205.3005)."}, "notes": ["The bands, and so the gap, were made self-consistent with spin–orbit coupling, with no atom moved.", "The crystal has an inversion, which with time reversal keeps every level twofold, so no band's spins are split.", "Coordinates of k are in the reciprocal axes of the conventional cell.", "The remaining notes are on the crystal's structure and ground state.", "The gap of a halide in r²SCAN is typically 25 to 35% too narrow, by our tests."], "caution": "The crystal's structure or ground state is in some doubt; see the notes after the results.", "values": {"r²SCAN_gap_without_the_coupling_eV": 6.5, "r²SCAN_gap_with_the_coupling_eV": 6.5, "valence_top_at": "near k = (0, 0, 0.33)", "conduction_bottom_at": "Γ", "valence_spin_splitting_meV": 0, "valence_spin_splitting_coefficient_α_eV_Å": 0, "conduction_spin_splitting_meV": 0, "conduction_spin_splitting_coefficient_α_eV_Å": 0}, "structure": {"cell": {"a": 6.044, "c": 4.785}, "sites": [["Rb", "2d", "1/3", "2/3", 0.3001], ["Sn", "1a", 0, 0, 0], ["F", "6i", 0.1578, 0.8422, 0.7732]], "relaxed_in": "r²SCAN", "starting_structure": "a calculated one from the Materials Project"}, "ground_state": {"method": "r²SCAN", "program": "dft", "energy_above_hull_meV_per_atom": 0, "magnetic_order": "none"}, "notes_on_the_results": {"notes": ["Without the coupling, neither edge is a threefold level that lies clear of the other bands, so no split-off energy is given.", "The remaining notes are on the crystal's structure and ground state.", "Learned potentials relaxed some other structures of this formula and put them higher, and DFT didn't calculate them, so one may still be lower."]}, "run_times": {"this_property": ["r²SCAN+SOC single point with band energies (9 atoms, 80 k-points, with a search for the band edges over many further k-points): 10 s on 16 vCPUs (Intel Xeon)."]}}